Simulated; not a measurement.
{"formula": "RbK2Tl3I6", "space_group": "C2/m", "property": "Bader charges", "method": {"name": "r²SCAN+rVV10, with Bader's analysis of the density", "program": "our DFT code", "known_error": "In our tests on over 100 crystals, our DFT code's and VASP's mean charges of an element differed by 0.01 e in the median, and by about 0.3 e at most, in perchlorates, where our DFT code's match a calculation with all the electrons."}, "notes": ["A Bader charge is not an oxidation state: in a salt it's usually smaller, and in an alloy it also counts how the atoms share the space.", "Our own script averages the atoms' charges, and gives any maximum of the density on a bond between two like atoms of a non-metal or metalloid to those atoms.", "The values leave out spin–orbit coupling.", "The remaining notes are on the crystal's structure and ground state.", "Without spin–orbit coupling, the gap in r²SCAN+rVV10 of a halide of Tl or Pb is typically about 10% too narrow.", "With spin–orbit coupling a gap in r²SCAN+rVV10 is usually too narrow, so it needn't be nearer the real one than the gap without."], "values": {"mean_charges_e": {"Rb": 0.81, "K": 0.83, "Tl": 0.6, "I": -0.71}, "mean_basin_volumes_Å3": {"Rb": 29.6, "K": 23.1, "Tl": 34.4, "I": 57.2}}, "structure": {"cell": {"a": 21.715, "b": 4.965, "c": 9.985, "beta": 103.53}, "sites": [["Rb", "2a", 0, 0, 0], ["K", "4i", 0.3321, 0, 0.6644], ["Tl", "2c", 0, 0, 0.5], ["Tl", "4i", 0.3346, 0, 0.1674], ["I", "4i", 0.1667, 0, 0.5841], ["I", "4i", 0.1707, 0, 0.0873], ["I", "4i", 0.4978, 0, 0.7414]], "relaxed_in": "r²SCAN+rVV10", "starting_structure": "a calculated one from the Alexandria database"}, "ground_state": {"method": "r²SCAN+rVV10", "program": "our DFT code", "energy_above_hull_meV_per_atom": 17, "magnetic_order": "none"}, "run_times": {"this_property": ["Our DFT code, r²SCAN+rVV10 single point with Bader charges (12 atoms, 96 k-points): 12 s on 16 vCPUs (AMD EPYC)."]}}